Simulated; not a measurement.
{"material": "amorphous Ti₉₂La₈ oxide", "family": "amorphous high-κ oxides", "design": {"base": "Ti", "second": "La", "second_percent": 8, "third": null, "third_percent": 0, "fourth": null, "fourth_percent": 0, "nitrogen": 0}, "nominal_atomic_percent": {"La": 2.7, "O": 66.22, "Ti": 31.08}, "method": "One cell of this glass, which learned potentials quenched from the melt and DFT then relaxed. One cell's values scatter about the glass's. Springs kept the hot anions from pairing. So fast a quench leaves more disorder than a real glass has, and the composition may really crystallise or unmix. VASP then calculated the cells in r²SCAN+rVV10 at one k-point, without spin. A cell counts as relaxed if no force is over 0.15 eV/Å. A learned potential proposes how the ions follow a strain or a field, and directions in which it slides are pinned. That can leave one cell's modulus a fifth too high. The moduli are Voigt's averages, an upper bound. Neighbours are counted within 1.32 times the cation's usual distance to its three nearest anions, and their means are over the cations. The mean bond length averages each kind of bond's median. The formation energy is from the elements' crystals and molecules, whose runs had their own cutoff and k-meshes, with no correction. The electrons' responses are plain r²SCAN's. The spectrum is of independent electrons on a finer mesh, with the empty bands raised by HSE06's shift. Tauc's line is fitted where α is 30,000 to 200,000 per cm, and no gap is given where it ends well below the cells' lowest transitions. The index is at 633 nm, from ε∞ in a finite field, with that spectrum's dispersion.", "check_against_measurements": {"summary": "Against measurements on dense films and bulk glasses of oxides and oxynitrides, this method's mean error, and its root-mean-square error in a change, were: density 1% low and 5% (45 cases); Young's modulus 18% low and 21% (29 cases); index 1% high and 3% (34 cases); dielectric constant κ 3% low and 37% (76 cases); Tauc gap 13% low and 23% (31 cases, and 1 with no value). Over amorphous materials of all sorts, they were 1% high and 2% for 50 bond lengths, and 1% high and 13% for 53 coordination numbers. No formation energy or thermal conductivity was compared.", "properties": {"density": {"bar": "met", "least_change_taken_as_resolved": "12%"}, "Young's modulus": {"bar": "missed, with an error in a change of 21% (23% among films), against a bar of 11% and 64% for predicting no change", "least_change_taken_as_resolved": "26%"}, "refractive index": {"bar": "missed, with an error in a change of 4.1% among films, against a bar of 3.5% and 19% for predicting no change", "least_change_taken_as_resolved": "7%"}, "dielectric constant κ": {"bar": "missed, with an error in a change of 37% (45% among films), against a bar of 15% and 90% for predicting no change", "least_change_taken_as_resolved": "57%"}, "Tauc gap": {"bar": "missed, with an error in a change of 23%, against a bar of 9% and 39% for predicting no change", "least_change_taken_as_resolved": "26%"}, "mean bond length": {"bar": "missed, with an error in a change of 2.7% among films, against a bar of 2% and 22% for predicting no change", "least_change_taken_as_resolved": "4%"}, "mean coordination number": {"bar": "missed, with an error in a change of 13% (15% among films), against a bar of 10% and 69% for predicting no change", "least_change_taken_as_resolved": "17%"}}}, "atoms_in_the_cell": {"La": 2, "O": 67, "Ti": 32}, "density_g_per_cm3": 4.106, "youngs_modulus_gpa": 110.883, "mean_coordination": 5.706, "mean_bond_length_angstrom": 1.983, "formation_energy_ev_per_atom": -3.333, "bulk_modulus_gpa": 110.476, "shear_modulus_gpa": 41.6, "failures": [], "structure_from_the_learned_potential": {"cubic_cell_side_angstrom": 10.481, "positions_angstrom": {"La": [[9.364, 9.947, 7.227], [0.469, 1.402, 3.807]], "O": [[7.819, 7.695, 0.652], [3.963, 10.217, 7.617], [5.892, 5.311, 6.714], [10.4, 5.702, 0.668], [4.066, 3.838, 5.552], [5.519, 8.869, 9.063], [4.739, 6.203, 9.915], [5.595, 9.025, 0.979], [5.788, 0.047, 5.324], [9.48, 8.033, 8.815], [2.308, 5.001, 2.228], [3.231, 7.49, 1.676], [8.251, 5.823, 2.622], [9.552, 4.161, 8.092], [9.754, 2.987, 0.322], [0.393, 6.867, 3.05], [7.747, 1.883, 9.874], [0.18, 0.769, 1.598], [4.543, 3.859, 1.131], [0.501, 8.166, 0.711], [4.026, 9.747, 3.273], [4.448, 1.744, 2.417], [6.396, 3.797, 9.336], [2.038, 6.437, 4.786], [7.765, 3.972, 5.186], [0.505, 10.205, 9.943], [6.785, 6.734, 8.636], [10.01, 4.965, 4.681], [4.636, 7.0, 4.062], [2.411, 5.39, 10.323], [7.428, 6.768, 4.909], [10.008, 2.589, 6.156], [8.978, 8.698, 2.741], [8.539, 10.346, 4.904], [1.289, 9.453, 3.044], [7.332, 3.52, 1.764], [2.057, 2.624, 1.157], [3.014, 0.149, 0.66], [0.718, 10.346, 5.5], [6.909, 0.324, 7.905], [1.179, 9.261, 7.688], [1.707, 3.379, 4.384], [0.798, 6.408, 8.609], [4.773, 1.33, 9.749], [9.85, 1.364, 8.564], [5.588, 6.529, 1.636], [2.691, 8.712, 5.491], [7.506, 8.698, 6.525], [3.867, 4.059, 8.455], [5.736, 4.698, 3.666], [8.415, 10.265, 0.428], [5.916, 2.296, 4.24], [8.33, 5.363, 10.019], [2.743, 8.575, 9.623], [6.082, 2.603, 7.042], [5.21, 7.909, 6.518], [8.756, 2.245, 3.573], [1.9, 1.652, 7.249], [3.087, 1.168, 5.09], [1.525, 4.211, 6.906], [8.706, 6.106, 6.962], [1.265, 3.573, 9.337], [6.613, 8.332, 3.229], [6.896, 0.398, 2.658], [9.92, 8.095, 5.219], [3.249, 6.321, 7.293], [10.462, 3.962, 2.517]], "Ti": [[2.313, 5.14, 8.341], [7.487, 9.317, 1.632], [4.651, 8.229, 2.533], [3.666, 7.163, 5.692], [5.647, 3.331, 2.476], [9.242, 4.275, 6.203], [0.365, 2.73, 7.931], [0.902, 8.23, 9.222], [1.263, 5.159, 3.707], [6.96, 6.922, 6.796], [4.042, 9.814, 9.518], [9.732, 7.068, 1.61], [9.639, 1.031, 10.452], [8.034, 3.668, 0.011], [1.314, 9.859, 1.13], [2.577, 2.999, 5.919], [8.873, 4.165, 3.309], [5.335, 5.063, 8.563], [8.277, 8.478, 4.48], [2.174, 10.346, 6.585], [6.532, 6.352, 3.32], [4.532, 0.741, 4.1], [5.901, 3.701, 5.683], [9.347, 6.15, 8.69], [6.287, 1.852, 8.779], [1.075, 8.226, 4.365], [7.437, 1.102, 4.142], [3.63, 1.973, 0.793], [3.661, 5.785, 1.096], [6.145, 7.477, 10.315], [1.011, 4.167, 0.658], [5.736, 9.67, 6.992]]}}, "structure_relaxed_by_dft": {"cubic_cell_side_angstrom": 10.523, "positions_angstrom": {"La": [[9.362, 10.01, 7.246], [0.549, 1.452, 3.762]], "O": [[7.858, 7.701, 0.632], [3.938, 10.238, 7.672], [5.909, 5.309, 6.755], [10.438, 5.698, 0.692], [4.16, 3.659, 5.675], [5.506, 8.88, 9.099], [4.789, 6.223, 9.954], [5.642, 9.035, 0.98], [5.705, 0.045, 5.413], [9.498, 8.067, 8.834], [2.335, 5.027, 2.205], [3.272, 7.523, 1.678], [8.276, 5.823, 2.657], [9.612, 4.208, 8.097], [9.796, 2.987, 0.336], [0.386, 6.856, 3.034], [7.806, 1.88, 9.929], [0.21, 0.75, 1.58], [4.563, 3.885, 1.145], [0.466, 8.179, 0.695], [4.082, 9.813, 3.282], [4.457, 1.781, 2.458], [6.399, 3.78, 9.451], [2.084, 6.452, 4.737], [7.838, 4.008, 5.153], [0.494, 10.23, 9.977], [6.837, 6.748, 8.666], [10.083, 4.991, 4.699], [4.666, 7.08, 4.078], [2.433, 5.44, 10.344], [7.441, 6.815, 4.927], [10.07, 2.643, 6.176], [9.011, 8.706, 2.726], [8.487, 10.364, 4.919], [1.294, 9.459, 3.037], [7.348, 3.529, 1.816], [2.08, 2.642, 1.145], [3.022, 0.164, 0.669], [0.632, 0.025, 5.592], [6.895, 0.301, 7.973], [1.147, 9.302, 7.71], [1.788, 3.423, 4.398], [0.761, 6.435, 8.657], [4.806, 1.331, 9.806], [9.912, 1.381, 8.594], [5.619, 6.532, 1.653], [2.62, 8.763, 5.487], [7.499, 8.726, 6.575], [3.886, 4.149, 8.478], [5.72, 4.719, 3.723], [8.474, 10.286, 0.426], [5.988, 2.284, 4.26], [8.37, 5.338, 10.058], [2.703, 8.638, 9.693], [6.3, 2.651, 7.111], [5.207, 7.914, 6.552], [8.849, 2.243, 3.562], [1.932, 1.679, 7.313], [3.022, 1.136, 5.085], [1.559, 4.226, 6.932], [8.717, 6.14, 6.976], [1.257, 3.637, 9.362], [6.659, 8.352, 3.221], [6.948, 0.39, 2.63], [9.969, 8.169, 5.191], [3.169, 6.402, 7.27], [0.016, 3.972, 2.545]], "Ti": [[2.314, 5.197, 8.366], [7.522, 9.344, 1.621], [4.677, 8.281, 2.541], [3.628, 7.239, 5.691], [5.643, 3.369, 2.51], [9.301, 4.325, 6.224], [0.372, 2.757, 7.956], [0.864, 8.258, 9.236], [1.281, 5.135, 3.699], [6.958, 6.952, 6.798], [4.028, 9.849, 9.551], [9.736, 7.09, 1.588], [9.692, 1.029, 10.494], [8.058, 3.66, 0.055], [1.322, 9.867, 1.106], [2.588, 2.979, 5.982], [8.923, 4.185, 3.335], [5.407, 5.058, 8.624], [8.294, 8.505, 4.477], [2.111, 10.398, 6.583], [6.523, 6.373, 3.326], [4.53, 0.763, 4.149], [5.996, 3.692, 5.733], [9.342, 6.175, 8.715], [6.344, 1.836, 8.845], [1.06, 8.171, 4.291], [7.506, 1.128, 4.095], [3.655, 1.97, 0.803], [3.678, 5.805, 1.088], [6.178, 7.501, 10.332], [1.026, 4.192, 0.646], [5.715, 9.682, 7.046]]}}, "run_times": ["melt and quench on the learned potential PET-MAD-S 1.6 (with VASP's single points, to correct its pressure), 6 runs (98 to 101 atoms): 5,655 to 8,826 s each on 4 vCPUs (AMD EPYC, Intel Xeon).", "r²SCAN+rVV10 relaxation in VASP, 6 runs (98 to 101 atoms): 497 to 6,411 s each on 16 vCPUs (AMD EPYC, Intel Xeon).", "r²SCAN response to a field in VASP, 4 runs (98 to 101 atoms): 1,534 to 3,103 s each on 16 vCPUs (AMD EPYC, Intel Xeon).", "r²SCAN+rVV10 force constants in VASP, 4 runs (98 to 101 atoms): 761 to 1,482 s each on 16 vCPUs (AMD EPYC, Intel Xeon).", "r²SCAN+rVV10 elastic constants in VASP, 6 runs (98 to 101 atoms): 1,122 to 4,614 s each on 16 vCPUs (AMD EPYC, Intel Xeon).", "HSE06 levels in VASP, 4 runs (98 to 101 atoms): 233 to 384 s each on 16 vCPUs (AMD EPYC, Intel Xeon).", "r²SCAN optical spectrum in VASP, 4 runs (98 to 101 atoms): 705 to 1,326 s each on 16 vCPUs (AMD EPYC, Intel Xeon)."]}